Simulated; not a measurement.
{"property": "formation energy and charge levels of a defect in a 2D semiconductor or insulator", "host": "monolayer ZrNCl (β)", "formula": "ZrNCl", "defect": "P on a site of Cl", "symbol": "P_Cl", "series": ["Atoms on a site of Cl, in monolayer ZrNCl, with what is put in changing", "Monolayers with P on the site of an anion, with the host changing"], "method": "Plane-wave PAW DFT in our DFT code, on a free-standing monolayer that repeats only in its plane, with no symmetry and no vibrations. r²SCAN+rVV10 made 85 rough relaxations in a cell of 72 sites at one k-point, from different sites, remade bonds, random moves and net spins, and from the lowest neutral shapes among 120 relaxations in the learned potential PET-MAD and in another. r²SCAN+rVV10 relaxed the lowest few at each charge in the main cell of 162 sites at Γ, and HSE06, which has no dispersion here, relaxed the lowest few of those, and each charge's shape at the next. r²SCAN+rVV10 also tried HSE06's lowest. rev-vdW-DF2 relaxed only r²SCAN+rVV10's lowest, or failing that HSE06's. Each of these three functionals has its own lattice, which is held. Forces were brought under 0.025 eV/Å. The charges from −2 to +2 were tried. The screened hybrid is a single point on HSE06's structure. It is r²SCAN with a share of exact exchange that follows the sheet's calculated screening, from 16% at short range to 100% at long range. Spin–orbit coupling is only in the values that name it, which are single points with any moment along the normal. Each listed charge's lowest state in the main cell was tested by our DFT code's search for lower electronic states. A charged cell is corrected to a lone defect by our own form of the dielectric-slab correction (after Komsa and others, Phys. Rev. X 4, 031044), with r²SCAN+rVV10's static polarisabilities and the far atoms' potentials.", "lab_check_and_known_error": "This kind missed its lab check for levels, sites and ionisation energies, and passed it for the type of doping. The levels were measured by tunnelling in Mo and W dichalcogenides on substrates, while these sheets are free, and are themselves uncertain by 0.1 to 0.35 eV. With spin–orbit shifts added, HSE06's one-electron levels missed 21 measured depths by 0.30 eV on average (14% of the gap, against a mark of 10%), mostly by being shallower, and ordered 87% of clearly different pairs rightly. Its charge transition levels missed 12 by 0.29 eV (15%), the screened hybrid's by 0.27 (14%), and both ordered only 55% rightly. HSE06 had the measured type of doping in 24 of 26 cases, and the site, shape or spin in 10 of 14, some of them measured on thicker crystals, and two hosts' ionisation energies missed by 3% on average. Before doubtful measurements were set aside those were 25 of 29, 10 of 15 and, for three hosts, 6%. No formation energy was checked against a measurement. In r²SCAN+rVV10, and mostly in Mo and W dichalcogenides, a cell about twice as large moved formation energies and levels by 0.02 eV on average (under 1% of the mean energy or gap), though a shallow carrier's can move by 0.2. In that functional VASP repeated 49 formation energies to 0.02 eV on average (0.7% of their mean size), and 99 levels to under 0.01 eV (0.3% of the gap). In 59 cases from across this kind, a search with three times the starts found an HSE06 state that was over 0.1 eV lower (4% of a typical gap) at 10 of 195 charges, by up to 0.85 eV, though at none in a Mo or W dichalcogenide.", "definitions": "A defect counts as named while its guests stay near their sites and no other atom leaves its own by most of a bond. Other defects of the same atoms, such as swaps, weren't searched in full. Charge transition levels are thermodynamic, between the lowest shapes and spins found at each charge, and include the weakly screened energy of charging a sheet in vacuum. Of the band gaps, only the screened hybrid's and G₀W₀'s have that energy too, so a level just beyond another method's edge (a negative depth) can be inside a free sheet's gap. The screened hybrid's depths can be a few tenths of an eV too large, as its gap is mostly wider than G₀W₀'s and lacks spin–orbit coupling. A substrate or a dielectric would narrow the gap, and make donors and acceptors shallower. A carrier spreads over the cell if its mean weight on the outer half of the atoms is over 60% of that on all. A charge that is only such a carrier isn't counted, and a method that doesn't hold a charge has no value for its levels. A defect that is positive at mid-gap acts as a donor, and one that is negative as an acceptor, while a neutral one may still be a deep trap. There two charges are given where a level lies within 0.1 eV, and a neutral defect's spread carrier counts as given up. The screening length is 2π times the in-plane polarisability. One-electron levels are Kohn–Sham eigenvalues above that method's valence band, aligned by the far atoms with no charge correction. They're among the ten bands on either side of the last filled one, less those that spread over the cell. Without spin or spin–orbit coupling each holds two electrons. HSE06's solid reservoirs have r²SCAN+rVV10's cells, which are scaled to its own minimum unless they hold layers, chains or molecules. In a limit that is rich in one of the host's elements, the monolayer sets the other's, and no further compound is considered. A method in which the monolayer is unstable against its elements has no such limits. Heights count from the bent sheet, and nearest atoms are in Å from the defect's middle, with z along the normal. Moments are Hirshfeld's. A small v is a vacancy.", "notes": ["The charge +3 wasn't tried, and may be stable too."], "host_values": {"lattice_constants_Å": {"HSE06": [3.604], "r²SCAN+rVV10": [3.604], "rev-vdW-DF2": [3.609]}, "bonds_in_HSE06_Å": {"Zr–N": [2.13, 2.15], "Zr–Cl": [2.75]}, "band_gap_eV": {"HSE06": 2.89, "screened hybrid": 3.88, "r²SCAN+rVV10": 2.19, "rev-vdW-DF2": 1.91, "r²SCAN+rVV10 with spin–orbit coupling": 2.19, "G₀W₀ from r²SCAN, on HSE06's structure": 3.54}, "valence_band_from_the_vacuum_eV": {"HSE06": -7.43, "screened hybrid": -7.97, "r²SCAN+rVV10": -6.95, "rev-vdW-DF2": -6.88, "r²SCAN+rVV10 with spin–orbit coupling": -6.95}, "static_screening_length_in_r²SCAN+rVV10_Å": 63.2, "carriers_trapped_by_the_perfect_sheet": {"about": "In the same cells and methods, the sheet with no defect was searched for a pair of holes or of electrons that traps itself, from joined atoms and broken bonds, and in HSE06 for a single carrier, from a few distortions. A positive depth means that they are lower trapped than in the band, and a negative one that the state is metastable. No barrier to trapping was calculated, and none of this was checked against a measurement.", "states": [{"carriers": "two holes", "structure_in_HSE06": "Of the host's atoms, these have drawn together: N–N from 2.69 to 1.55 Å.", "transition": "(+2/0)", "above_the_valence_band_eV": {"HSE06": -0.13, "screened hybrid": 0.3, "r²SCAN+rVV10": -0.67}}]}, "formation_energy_eV_per_formula_unit": {"HSE06": -5.98, "r²SCAN+rVV10": -6.49, "rev-vdW-DF2": -5.94}}, "formation_energy_when_neutral_eV": {"from black P and Cl₂ gas": {"HSE06": 4.62, "r²SCAN+rVV10": 5.0, "rev-vdW-DF2": 4.64}}, "charge_with_the_Fermi_level_at_mid_gap": {"HSE06": "+1", "screened hybrid": "+1", "r²SCAN+rVV10": "+1 or 0", "rev-vdW-DF2": "0"}, "charges_stable_within_the_gap": {"HSE06": [2, 1, 0, -1], "screened hybrid": [2, 1, 0, -1, -2]}, "charge_transition_levels": [{"transition": "(+2/+1)", "from_the_vacuum_eV": {"HSE06": -6.78, "screened hybrid": -7.01, "r²SCAN+rVV10": -7.0, "rev-vdW-DF2": -6.96, "r²SCAN+rVV10 with spin–orbit coupling": -7.0}, "above_the_valence_band_eV": {"HSE06": 0.65, "screened hybrid": 0.96, "r²SCAN+rVV10": -0.06, "rev-vdW-DF2": -0.08, "r²SCAN+rVV10 with spin–orbit coupling": -0.06}, "below_the_conduction_band_eV": {"HSE06": 2.24, "screened hybrid": 2.92, "r²SCAN+rVV10": 2.25, "rev-vdW-DF2": 2.0, "r²SCAN+rVV10 with spin–orbit coupling": 2.25}}, {"transition": "(+1/0)", "from_the_vacuum_eV": {"HSE06": -5.85, "screened hybrid": -5.85, "r²SCAN+rVV10": -5.86, "rev-vdW-DF2": -6.03, "r²SCAN+rVV10 with spin–orbit coupling": -5.86}, "above_the_valence_band_eV": {"HSE06": 1.58, "screened hybrid": 2.12, "r²SCAN+rVV10": 1.09, "rev-vdW-DF2": 0.84, "r²SCAN+rVV10 with spin–orbit coupling": 1.09}, "below_the_conduction_band_eV": {"HSE06": 1.31, "screened hybrid": 1.76, "r²SCAN+rVV10": 1.1, "rev-vdW-DF2": 1.07, "r²SCAN+rVV10 with spin–orbit coupling": 1.1}}, {"transition": "(0/-1)", "from_the_vacuum_eV": {"HSE06": -4.94, "screened hybrid": -5.12, "r²SCAN+rVV10": -5.13, "rev-vdW-DF2": -5.1, "r²SCAN+rVV10 with spin–orbit coupling": -5.13}, "above_the_valence_band_eV": {"HSE06": 2.49, "screened hybrid": 2.85, "r²SCAN+rVV10": 1.82, "rev-vdW-DF2": 1.78, "r²SCAN+rVV10 with spin–orbit coupling": 1.82}, "below_the_conduction_band_eV": {"HSE06": 0.41, "screened hybrid": 1.03, "r²SCAN+rVV10": 0.37, "rev-vdW-DF2": 0.14, "r²SCAN+rVV10 with spin–orbit coupling": 0.37}}, {"transition": "(-1/-2)", "from_the_vacuum_eV": {"HSE06": -4.51, "screened hybrid": -4.53, "r²SCAN+rVV10": -4.56, "rev-vdW-DF2": -4.72, "r²SCAN+rVV10 with spin–orbit coupling": -4.56}, "above_the_valence_band_eV": {"HSE06": 2.91, "screened hybrid": 3.44, "r²SCAN+rVV10": 2.39, "rev-vdW-DF2": 2.16, "r²SCAN+rVV10 with spin–orbit coupling": 2.39}, "below_the_conduction_band_eV": {"HSE06": -0.02, "screened hybrid": 0.45, "r²SCAN+rVV10": -0.2, "rev-vdW-DF2": -0.25, "r²SCAN+rVV10 with spin–orbit coupling": -0.2}}], "agreement_of_the_methods": "HSE06, r²SCAN+rVV10 and rev-vdW-DF2 agree on the sign of the formation energy from the elements, and span 0.38 eV, or 8% of the largest. HSE06, screened hybrid, r²SCAN+rVV10 and rev-vdW-DF2 disagree on its charge at mid-gap, though a level lies close to there. From the vacuum, the 4 functionals' (+2/+1) levels span 0.23 eV, or 8% of HSE06's gap. From the vacuum, the 4 functionals' (+1/0) levels span 0.18 eV, or 6% of HSE06's gap. From the vacuum, the 4 functionals' (0/-1) levels span 0.19 eV, or 7% of HSE06's gap. From the vacuum, the 4 functionals' (-1/-2) levels span 0.21 eV, or 7% of HSE06's gap.", "states": [{"charge": 2, "method": "HSE06", "net_spin_μB": 0, "structure": "One Cl lies 0.91 Å outwards and 0.78 Å sideways from a site of Cl, with 1 P at 2.11 Å and 1 Zr at 3.12 Å. From it, that site's other neighbours are 3 N at 2.94, 3.81 and 4.18 Å and 2 Zr at 3.58 and 4.04 Å. One P lies 0.06 Å inwards and 1.30 Å sideways from a site of Cl, with 1 N at 1.76 Å, 1 Cl at 2.11 Å and 3 Zr at 2.54, 2.74 and 3.37 Å. From it, that site's other neighbours are 2 N at 3.59 and 3.66 Å and 1 Zr at 3.91 Å. Those two sites are 3.61 Å apart, in one plane of atoms. Of the host's atoms, these have drawn apart: N–Zr from 2.15 to 2.92 Å.", "Bader_charges_e": ["Cl -0.56", "P +0.72"], "one_electron_levels_in_the_gap_eV": {"HSE06": ["0.31: filled, 42% on P, 21% on N, 21% on Zr, 16% on Cl"], "r²SCAN+rVV10 with spin–orbit coupling": ["0.21 (×2): filled"]}, "charge_correction_eV": 3.52, "nearest_atoms": ["Cl 1.04 -1.31 4.07", "P -0.02 0.23 3.09", "N 0.63 0.02 1.48", "Zr -1.20 -1.11 1.29", "Zr 2.66 -0.95 1.43", "Zr 0.89 2.21 1.42", "Zr -2.90 2.15 1.29", "Zr 0.78 -4.23 1.29", "N 2.51 -3.01 1.00", "N -1.00 3.07 0.99", "N -0.99 -3.13 0.91", "N -2.85 0.07 0.89", "Cl 2.87 1.22 3.17", "Cl 4.41 -2.02 3.15", "Cl -2.83 4.15 3.12", "Cl 2.55 -5.16 3.13", "Cl -4.61 1.08 3.10", "Cl -1.00 -5.18 3.11", "Cl 0.82 4.20 3.16", "Cl -2.86 -2.09 3.11", "N -0.97 -0.97 -0.84"], "next_states_found": [{"higher_by_eV": {"HSE06": 0.48}, "net_spin_μB": 0, "structure": "One P lies 0.18 Å inwards and 0.83 Å sideways from a site of Cl, with 1 N at 1.65 Å and 2 Zr at 2.60 Å. From it, that site's other neighbours are 2 N at 3.28 Å and 1 Zr at 3.45 Å. Of the host's atoms, these have drawn apart: N–N from 2.69 to 3.17 Å and N–Zr from 2.15 to 3.11 Å."}, {"higher_by_eV": {"HSE06": 0.54}, "net_spin_μB": 2, "structure": "One P lies 0.09 Å outwards and 1.17 Å sideways from a site of Cl, with 1 N at 1.69 Å and 2 Zr at 2.75 Å. From it, that site's other neighbours are 2 N at 3.66 Å and 1 Zr at 3.86 Å. Of the host's atoms, these have drawn apart: N–N from 2.69 to 3.14 Å and N–Zr from 2.15 to 3.25 Å."}]}, {"charge": 1, "method": "HSE06", "net_spin_μB": 1, "structure": "One P lies 0.18 Å inwards and 0.86 Å sideways from a site of Cl, with 1 N at 1.78 Å and 2 Zr at 2.56 Å. From it, that site's other neighbours are 2 N at 3.36 Å and 1 Zr at 3.41 Å. Of the host's atoms, these have drawn apart: N–Zr from 2.15 to 2.90 Å.", "largest_moments_μB": ["P 0.59", "N 0.10", "Zr 0.06"], "Bader_charges_e": ["P +0.18"], "one_electron_levels_in_the_gap_eV": {"HSE06": ["0.17: up, filled, 41% on P, 28% on N, 20% on Zr, 11% on Cl", "0.51: up, filled, 50% on P, 29% on N, 14% on Zr, 7% on Cl", "0.32: down, filled, 43% on P, 25% on N, 22% on Zr, 11% on Cl", "2.47: down, empty, 47% on P, 26% on Zr, 21% on N, 7% on Cl"], "r²SCAN+rVV10 with spin–orbit coupling": ["0.08: filled", "0.21: filled", "0.38: filled", "1.72: empty"]}, "charge_correction_eV": 0.88, "nearest_atoms": ["P 0.00 0.00 2.98", "N 0.84 -0.49 1.49", "Zr -0.88 -1.79 1.37", "Zr 1.11 1.65 1.37", "Zr -2.57 1.48 1.30", "N -0.75 2.53 0.90", "N -2.56 -0.62 0.90", "Cl 1.09 -2.90 3.21", "Cl 3.06 0.51 3.21", "Cl -2.53 3.53 3.12", "Cl -4.32 0.43 3.12", "Zr 2.84 -1.64 1.47", "Cl 1.08 3.63 3.13", "Cl -2.60 -2.75 3.13", "N -0.69 -1.63 -0.78", "N 1.07 1.41 -0.78"]}, {"charge": 0, "method": "HSE06", "net_spin_μB": 0, "structure": "One P lies 0.24 Å inwards and 0.76 Å sideways from a site of Cl, with 1 N at 1.95 Å and 3 Zr at 2.51 (×2) and 3.18 Å. From it, that site's other neighbours are 2 N at 3.34 Å. Of the host's atoms, these have drawn apart: N–Zr from 2.15 to 2.60 Å.", "Bader_charges_e": ["P -0.39"], "one_electron_levels_in_the_gap_eV": {"HSE06": ["0.43: filled, 45% on P, 23% on Zr, 22% on N, 10% on Cl", "1.25: filled, 54% on P, 21% on N, 19% on Zr, 6% on Cl"], "r²SCAN+rVV10 with spin–orbit coupling": ["0.32 (×2): filled", "1.09 (×2): filled"]}, "nearest_atoms": ["P 0.00 0.00 2.90", "N 1.00 -0.58 1.33", "Zr -0.81 -1.79 1.34", "Zr 1.14 1.59 1.34", "Zr -2.38 1.37 1.31", "N -0.66 2.55 0.84", "N -2.53 -0.70 0.84", "Cl 1.19 -2.95 3.19", "Cl 3.15 0.44 3.19", "Cl -2.42 3.48 3.11", "Cl -4.22 0.36 3.11", "Zr 2.92 -1.69 1.47", "Cl -2.52 -2.79 3.12", "Cl 1.16 3.58 3.12", "N -0.64 -1.70 -0.81", "N 1.15 1.41 -0.81"], "next_states_found": [{"higher_by_eV": {"HSE06": 0.32}, "net_spin_μB": 2, "structure": "One P lies 0.35 Å outwards from a site of Cl, with 3 Zr at 2.98 Å. From it, that site's other neighbours are 3 N at 3.33 Å."}]}, {"charge": -1, "method": "HSE06", "net_spin_μB": 1, "structure": "One P lies 0.06 Å outwards and 0.14 Å sideways from a site of Cl, with 3 Zr at 2.67 (×2) and 2.82 Å. From it, that site's other neighbours are 3 N at 3.01 and 3.22 (×2) Å.", "largest_moments_μB": ["P 0.64", "Zr 0.09", "N 0.05"], "Bader_charges_e": ["P -0.96"], "one_electron_levels_in_the_gap_eV": {"HSE06": ["0.64: up, filled, 54% on P, 21% on N, 15% on Zr, 9% on Cl", "0.91: up, filled, 59% on P, 19% on Zr, 17% on N", "1.01: up, filled, 58% on P, 19% on Zr, 14% on N, 8% on Cl", "1.15: down, filled, 59% on P, 20% on Zr, 16% on N", "1.25: down, filled, 59% on P, 20% on Zr, 13% on N, 8% on Cl", "2.77: down, empty, 51% on P, 28% on Zr, 13% on N, 8% on Cl"], "r²SCAN+rVV10 with spin–orbit coupling": ["0.44: filled", "0.76: filled", "0.89: filled", "0.94: filled", "1.08: filled", "1.97: empty"]}, "charge_correction_eV": 0.89, "nearest_atoms": ["P 0.00 0.00 3.16", "Zr -0.15 -1.96 1.36", "Zr -1.84 1.07 1.32", "Zr 1.62 1.12 1.36", "N 1.71 -0.98 0.89", "N -1.98 -1.00 0.83", "N -0.12 2.22 0.83", "Cl 1.70 -3.09 3.12", "Cl 3.53 0.08 3.12", "Cl -3.72 0.05 3.11", "Cl -1.90 3.20 3.11", "Cl 1.70 3.25 3.10", "Cl -1.96 -3.09 3.10"]}, {"charge": -2, "method": "HSE06", "net_spin_μB": 0, "structure": "One P lies 0.05 Å inwards from a site of Cl, with 3 Zr at 2.57 Å. From it, that site's other neighbours are 3 N at 3.11 Å.", "Bader_charges_e": ["P -1.29"], "one_electron_levels_in_the_gap_eV": {"HSE06": ["1.29: filled, 57% on P, 23% on Zr, 16% on N", "1.44 (×2): filled, 54% on P, 24% on Zr, 15% on N, 7% on Cl"], "r²SCAN+rVV10 with spin–orbit coupling": ["1.08 (×2): filled", "1.26 (×4): filled"]}, "charge_correction_eV": 3.56, "nearest_atoms": ["P 0.00 0.00 3.06", "Zr 0.00 -1.97 1.42", "Zr -1.70 0.98 1.42", "Zr 1.70 0.98 1.42", "N 1.88 -1.09 0.84", "N 0.00 2.17 0.84", "N -1.88 -1.09 0.84", "Cl 1.85 -3.17 3.12", "Cl 3.66 -0.02 3.12", "Cl -1.82 3.18 3.12", "Cl 1.82 3.18 3.12", "Cl -1.85 -3.17 3.12", "Cl -3.67 -0.02 3.12"]}], "lowest_neutral_shapes_of_the_search": [{"method": "r²SCAN+rVV10, roughly, in the small cell", "above_the_lowest_eV": 0.0, "net_spin_μB": 0, "structure": "One P lies 0.23 Å inwards and 0.72 Å sideways from a site of Cl, with 1 N at 1.97 Å and 3 Zr at 2.52 (×2) and 3.14 Å. From it, that site's other neighbours are 2 N at 3.33 Å. Of the host's atoms, these have drawn apart: N–Zr from 2.17 to 2.65 Å."}, {"method": "r²SCAN+rVV10, roughly, in the small cell", "above_the_lowest_eV": 0.6, "net_spin_μB": 0, "structure": "One Cl lies 0.65 Å beyond the sheet's outer plane of atoms, with 1 P at 2.18 Å and 1 Zr at 2.66 Å. One P lies 0.17 Å outwards and 0.20 Å sideways from a site of Cl, with 1 Cl at 2.18 Å and 3 Zr at 2.69, 2.82 and 2.95 Å. From it, that site's other neighbours are 3 N at 3.11, 3.15 and 3.39 Å. A site of Cl is empty, and around it N–Zr is 2.08, 2.11 (×3) and 2.17 (×2) Å, against 2.13 Å in the perfect sheet. Those two sites are 3.61 Å apart, in one plane of atoms."}], "run_times": ["r²SCAN+rVV10 single point in our DFT code (72 atoms): 18 s on 4 vCPUs (AMD EPYC).", "r²SCAN+rVV10 rough relaxations of the search, up to eight in turn, in our DFT code, 18 runs (72 atoms): 40 to 947 s each on 4 vCPUs (AMD EPYC 9755).", "relaxations with a learned potential, and not DFT (72 atoms): 9 s on one shared H100.", "relaxations with the learned potential PET-MAD, and not DFT (72 atoms): 143 s on 16 vCPUs (AMD EPYC).", "r²SCAN+rVV10 single point in our DFT code, 7 runs (162 atoms): 46 to 224 s each on 16 vCPUs (AMD EPYC, AMD EPYC 9755, Intel Xeon 6975P-C).", "r²SCAN+rVV10 relaxation in our DFT code, 10 runs (162 atoms): 132 to 593 s each on 16 vCPUs (AMD EPYC 9755, Intel Xeon 6975P-C).", "HSE06 single point in our DFT code (162 atoms): 19 s on one H200.", "HSE06 relaxation in our DFT code, 15 runs (162 atoms): 15 to 44 s each on one H100.", "HSE06 search for a lower electronic state in our DFT code, 5 runs (162 atoms): 42 to 73 s each on one H100.", "r²SCAN+rVV10 search for a lower electronic state in our DFT code, 5 runs (162 atoms): 406 to 784 s each on 16 vCPUs (AMD EPYC 9755, Intel Xeon 6975P-C).", "screened hybrid single point in our DFT code (162 atoms): 34 s on one H200.", "screened hybrid single point with a search for a lower electronic state in our DFT code, 5 runs (162 atoms): 54 to 160 s each on one H100.", "rev-vdW-DF2 single point in our DFT code (162 atoms): 36 s on 16 vCPUs (AMD EPYC).", "rev-vdW-DF2 relaxation with a search for a lower electronic state in our DFT code, 5 runs (162 atoms): 162 to 446 s each on 16 vCPUs (AMD EPYC 9755, Intel Xeon Platinum 8488C).", "r²SCAN+rVV10 spin–orbit single point in our DFT code (162 atoms): 17 s on one H200.", "r²SCAN+rVV10 spin–orbit single point with a search for a lower electronic state in our DFT code, 5 runs (162 atoms): 23 to 47 s each on one H100."]}